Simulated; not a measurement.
{"formula": "NiPt3", "space_group": "Pmm2", "property": "relaxed structure and formation energy", "method": {"name": "r²SCAN", "program": "dft", "known_error": "On magnetic metals in our tests, it missed measured formation enthalpies by 0.08 eV per atom and volumes by 2% on average. Its competing phases and elements may have used any of our builds. Put on one zero, their energies agreed within 0.13 meV per atom in nine of ten, but about one magnetic run in fifty ended in another state."}, "notes": ["A learned potential took the relaxation's first steps, and DFT finished it. No distortion of lower symmetry was looked for, except any that an order of spins or orbitals brings, so the crystal may be unstable against one.", "The values with spin–orbit coupling rest on a further run, with no atom moved and the spins started along c. All the others leave it out.", "The hull is built from a list of measured and predicted phases of these elements, in the same method. Most of those were relaxed by a learned potential and then loosely by DFT, which in a few left the potential's cell as it was.", "In our tests the cohesive energies of 22 transition metals missed by 0.4 eV per atom on average, and a compound carries its elements' errors in proportion.", "The states at the Fermi level are averaged over about 0.1 eV.", "A label such as Pt1 counts that element's sites, in the structure's order.", "The formation energy is relative to ferromagnetic fcc Ni and fcc Pt.", "r²SCAN can give a metal moments that are too large, or that the real one lacks, and can choose the wrong order."], "values": {"formation_energy_eV_per_atom": -0.008, "energy_above_hull_meV_per_atom": 93, "cohesive_energy_eV_per_atom": 5.43, "band_gap_eV": 0.0, "states_at_fermi_level_per_eV_per_atom": 1.12, "unenhanced_sommerfeld_coefficient_mJ_per_K2_per_mol_of_atoms": 2.65, "density_g_per_cm3": 18.41, "volume_Å3_per_atom": 14.52, "magnetic_order": "ferromagnetic", "kind_of_order_is_decided_in_this_method": true, "net_moment_μB_per_formula_unit": 1.82, "formation_energy_with_spin_orbit_eV_per_atom": -0.002, "band_gap_with_spin_orbit_eV": 0.0, "states_at_fermi_level_with_spin_orbit_per_eV_per_atom": 1.06, "dimensions_of_bonding": 3, "is_polar": true, "nearest_neighbours_Å": {"Ni–Pt": 2.67, "Pt–Pt": 2.69}, "neighbours": {"Ni": "10 Pt at 2.67 to 2.79 Å and 2 Ni at 2.72 Å [anticuboctahedron]", "Pt1": "10 Pt at 2.69 to 2.75 Å and 2 Ni at 2.79 Å [anticuboctahedron]", "Pt2": "4 Ni (2 at 2.67 and 2 at 2.73 Å) and 8 Pt (2 at 2.72, 4 at 2.75 and 2 at 2.81 Å) [anticuboctahedron]", "Pt3": "8 Pt at 2.69 to 2.81 Å and 4 Ni at 2.76 Å [anticuboctahedron]"}, "lowest_mixture_of_other_formulas": [{"formula": "Ni2Pt7", "space_group": "P-31m", "share_of_atoms": 0.75, "formation_energy_eV_per_atom": -0.093, "structure_is_from": "Alexandria"}, {"formula": "NiPt2", "space_group": "I4/mmm", "share_of_atoms": 0.25, "formation_energy_eV_per_atom": -0.125, "structure_is_from": "Alexandria"}], "energy_above_that_mixture_meV_per_atom": 93}, "structure": {"cell": {"a": 2.722, "b": 4.574, "c": 4.665}, "sites": [["Ni", "1a", 0, 0, 0], ["Pt", "1b", 0, 0.5, 0.3409], ["Pt", "1c", 0.5, 0, 0.4915], ["Pt", "1d", 0.5, 0.5, 0.8431]], "relaxed_in": "r²SCAN", "before_relaxation": {"source": "a calculated one from the Alexandria database", "space_group": "Pmm2", "cell": {"a": 2.738, "b": 4.567, "c": 4.735}, "sites": [["Ni", "1a", 0, 0, 0], ["Pt", "1b", 0, 0.5, 0.3262], ["Pt", "1c", 0.5, 0, 0.5], ["Pt", "1d", 0.5, 0.5, 0.8336]]}}, "notes_on_the_results": {"notes": ["Another structure of this formula, one built by analogy with a form of CoPt₃, in space group R-3m, lies 90 meV per atom below the crystal. That structure has a formation energy of −0.098 eV per atom and 14.4 Å³ per atom, and is listed with 4 atoms in its primitive cell. On its own mesh of k-points, that structure's gap is zero in r²SCAN."]}, "run_times": {"relaxation_and_ground_state": ["The learned potential PET-OMat, first guess at the structure, which DFT may not use (4 atoms): 9 s on 4 vCPUs (AMD EPYC).", "r²SCAN single point, 13 runs: from 11 s (4 atoms, 512 k-points, light settings) to 96 s (16 atoms, 128 k-points, spin-polarised, light settings) on 4 vCPUs (AMD EPYC), summing to 7.7 min.", "r²SCAN single point, 3 runs (spin-polarised): from 26 s (8 atoms, 784 k-points) to 2.4 min (16 atoms, 936 k-points) on 16 vCPUs (AMD EPYC), summing to 3.8 min.", "r²SCAN relaxation, 7 runs (spin-polarised): from 18 s (4 atoms, 648 k-points, 7 steps) to 4.0 min (16 atoms, 936 k-points, 6 steps) on 16 vCPUs (AMD EPYC), summing to 9.7 min.", "r²SCAN single point with band energies (4 atoms, 3,744 k-points, bands at 569 k-points, spin-polarised): 39 s on 16 vCPUs (AMD EPYC).", "r²SCAN single point with density of states (4 atoms, 2,662 k-points, spin-polarised): 35 s on 16 vCPUs (AMD EPYC).", "r²SCAN+SOC single point with density of states (4 atoms, 2,662 k-points): 69 s on 16 vCPUs (AMD EPYC).", "Together these used 4.8 vCPU-hours."]}}